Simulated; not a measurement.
{"formula": "C16H16O5S", "space_group": "P-1", "property": "point defect", "of": {"defect": "H vacancy", "site": ["H", "2i", 0.1412, 0.7183, 0.4706]}, "method": {"name": "HSE06 supercell at one k-point, with the atoms held where r²SCAN+rVV10 left them after a search in PBEsol, and corrected for its size", "program": "VASP 6.6.1, with our DFT code for the band gap and the permittivities, and pydefect 0.10.1 for the correction"}, "notes": ["The remaining notes are on the crystal's structure and ground state.", "In a crystal of molecules, the gap in r²SCAN+rVV10 was typically 35 to 45% narrower than by G₀W₀ in our tests."], "caution": "Some of these results are doubtful; see the notes after them.", "values": {"host_band_gap_eV": 3.81, "stable_charges": [1, 0, -1], "transition_levels": [{"charges": "+1/0", "above_valence_band_eV": 1.56, "below_conduction_band_eV": 2.25}, {"charges": "0/-1", "above_valence_band_eV": 2.71, "below_conduction_band_eV": 1.09}]}, "structure": {"cell": {"a": 8.413, "b": 9.443, "c": 9.797, "alpha": 75.25, "beta": 84.42, "gamma": 70.13}, "sites": [["C", "2i", 0.0126, 0.0578, 0.2875], ["C", "2i", 0.0385, 0.0155, 0.797], ["C", "2i", 0.0293, 0.5796, 0.1916], ["C", "2i", 0.046, 0.7752, 0.5426], ["C", "2i", 0.1036, 0.8525, 0.6301], ["C", "2i", 0.1597, 0.503, 0.0946], ["C", "2i", 0.2089, 1.0005, 0.7985], ["C", "2i", 0.2156, 0.3415, 0.1167], ["C", "2i", 0.2288, 0.5889, 0.9824], ["C", "2i", 0.2756, 0.8398, 0.6318], ["C", "2i", 0.3275, 0.9141, 0.7166], ["C", "2i", 0.3356, 0.2666, 0.0288], ["C", "2i", 0.3502, 0.5158, 0.8937], ["C", "2i", 0.364, 0.3372, 0.5735], ["C", "2i", 0.4017, 0.3555, 0.917], ["C", "2i", 0.4426, 0.2631, 0.4539], ["H", "2i", -0.0347, 0.701, 0.1424], ["H", "2i", 0.0538, 0.9164, 0.1398], ["H", "2i", 0.0648, 0.4791, 0.7786], ["H", "2i", 0.0878, 0.5752, 0.2883], ["H", "2i", 0.1451, 0.0449, 0.2928], ["H", "2i", 0.1412, 0.7183, 0.4706], ["H", "2i", 0.1639, 0.2746, 0.2051], ["H", "2i", 0.1883, 0.7142, 0.9641], ["H", "2i", 0.2519, 0.0557, 0.865], ["H", "2i", 0.2286, 0.3563, 0.5776], ["H", "2i", 0.3772, 0.1414, 0.0466], ["H", "2i", 0.4068, 0.5815, 0.8085], ["H", "2i", 0.3802, 0.3348, 0.3548], ["H", "2i", 0.3899, 0.4449, 0.5645], ["H", "2i", 0.4283, 0.1488, 0.474], ["H", "2i", 0.459, 0.9038, 0.721], ["O", "2i", 0.0983, 0.2287, 0.453], ["O", "2i", 0.3536, 0.888, 0.1215], ["O", "2i", 0.3711, 0.632, 0.2823], ["O", "2i", 0.3827, 0.7495, 0.5522], ["O", "2i", 0.4342, 0.2263, 0.7038], ["S", "2i", 0.4522, 0.7371, 0.1983]], "relaxed_in": "r²SCAN+rVV10", "starting_structure": "a measured one from the Crystallography Open Database"}, "ground_state": {"method": "r²SCAN+rVV10", "program": "our DFT code", "energy_above_hull_meV_per_atom": 226, "magnetic_order": "none"}, "notes_on_the_results": {"notes": ["From another starting structure this defect rearranged the whole cell, so a lower form exists, its energies are upper limits, and its levels may be wrong.", "Charges from +3 to −1 were calculated, in a supercell of 76 atoms whose images lie 8.4 Å apart. There, at one mean-value k-point, away from Γ, VASP relaxed ten defect structures with PBEsol, and then, with r²SCAN+rVV10, the best at each charge that the defect held. A relaxation stops, often at its first step in the second functional, once it is predicted to gain under 4 meV more in the first or 8 meV in the second, and that gain is counted. One that runs out of steps may have up to 50 meV left. The size correction (after Kumagai and Oba) uses a static permittivity of 3.1 to 3.7 by axis. Of two sites it is on the one that is lowest at a charge of +1, by 0.99 eV in PBEsol. Its other charges were started only there, and on another site its levels may differ. Of the 16 sites that H has, only three were calculated.", "VASP then ran HSE06 on three of the defect's structures and on the perfect cell, with the atoms held. Those are the states that were stable in r²SCAN or might become so, and the hybrid hasn't tested any other charge. The valence-band top is the perfect cell's highest level, moved by r²SCAN's step from its k-point to the true top, and the gap of 3.8 eV is HSE06's by our DFT code.", "As the Fermi level rises through the gap, the defect's charge goes from +1 to 0, then −1. (+1/0) lies 1.56 eV above the valence-band top and 2.25 eV below the conduction-band bottom. (0/−1) lies 2.71 eV above the valence-band top and 1.09 eV below the conduction-band bottom.", "Counting from the valence-band top, the study from r²SCAN+rVV10's energies, in the same gap, has (+1/0) at 1.60 eV; (0/−1) at 2.70 eV.", "At a charge of +1, its nearest C (at first 1.10 Å away) moves about 0.25 Å outwards. At a charge of 0, with one unpaired electron and 69% of the atoms' spin on three C and one O, its nearest C (at first 1.10 Å away) moves about 0.35 Å outwards, and two C have formed a bond of 1.59 Å. At a charge of −1, its nearest C (at first 1.10 Å away) moves about 0.4 Å outwards, and two C have formed a bond of 1.54 Å.", "It didn't settle on every site, so a lower one may have been missed.", "HSE06 often makes so wide a gap too narrow, by a few tenths of an eV or, in the widest, by over 2 eV, so levels may lie further from one edge or both than is given, and one just inside the true gap may be missed."], "on_the_method": {"known_error": "This sort of defect wasn't checked systematically, but donors' levels deeper than 0.1 eV were 0.3 eV from measured ones on average, and anion vacancies' 0.5 eV."}}, "run_times": {"this_property": ["Our DFT code, r²SCAN single point, 2 runs (76 atoms): 13 s (18 k-points) and 48 s (64 k-points) on 16 vCPUs (Intel Xeon).", "Our DFT code, r²SCAN single point with band energies, 3 runs (76 atoms): from 34 s (18 k-points, bands at 52 k-points) to 53 s (18 k-points, bands at 68 k-points) on 16 vCPUs (Intel Xeon), summing to 2.0 min.", "Our DFT code, HSE06 single point with band energies (76 atoms, 12 k-points, bands at 2 k-points): 2.9 min on 32 vCPUs (Intel Xeon).", "Our DFT code, r²SCAN DFPT Γ-point phonons, permittivity and Born charges with their ground state (76 atoms, 24 k-points, further k-points of its own for the field's response): 7.8 min on 16 vCPUs (Intel Xeon).", "pydefect, finite-size charge corrections, 11 runs: 2 to 3 s each on 4 vCPUs (AMD EPYC), summing to 28 s.", "Its runs, timed or not, include those on the perfect crystal, and the semilocal search for the defect's structures."]}}